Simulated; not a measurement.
{"formula": "Ge3N4", "space_group": "P6_3/m", "property": "point defect", "of": {"defect": "Ge on N's site", "site": ["N", "6h", 0.3306, 0.3028, 0.25]}, "method": {"name": "HSE06 supercell at one k-point, with the atoms held where r²SCAN left them after a search in PBEsol, and corrected for its size", "program": "VASP 6.6.1, with our DFT code for the band gap and the permittivities, and pydefect 0.10.1 for the correction", "known_error": "This sort of defect wasn't checked systematically, but donors' levels deeper than 0.1 eV were 0.3 eV from measured ones on average, and anion vacancies' 0.5 eV."}, "notes": ["VASP then ran HSE06 on six of the defect's structures and on the perfect cell, with the atoms held. Those are the states that were stable in r²SCAN or might become so, and the hybrid hasn't tested any other charge. The valence-band top is the perfect cell's highest level, moved by r²SCAN's step from its k-point to the true top, and the gap of 3.7 eV is HSE06's by our DFT code.", "Only the nearest neighbours are listed, so longer bonds may be left out.", "The remaining notes are on the crystal's structure and ground state.", "The gap in r²SCAN is typically 20 to 30% too narrow, by our tests."], "caution": "Some of these results are doubtful; see the notes after them.", "structure": {"cell": {"a": 8.044, "c": 3.08}, "sites": [["Ge", "6h", 0.1714, 0.4063, 0.25], ["N", "2c", "1/3", "2/3", 0.25], ["N", "6h", 0.3306, 0.3028, 0.25]], "relaxed_in": "r²SCAN", "starting_structure": "a calculated one from the Materials Project"}, "values": {"host_band_gap_eV": 3.7, "stable_charges": [3, 2, 1, 0, -1], "further_charges_may_be_stable": true, "transition_levels": [{"charges": "+3/+2", "above_valence_band_eV": 0.44, "below_conduction_band_eV": 3.26}, {"charges": "+2/+1", "above_valence_band_eV": 0.52, "below_conduction_band_eV": 3.18}, {"charges": "+1/0", "above_valence_band_eV": 1.39, "below_conduction_band_eV": 2.31}, {"charges": "0/-1", "above_valence_band_eV": 2.75, "below_conduction_band_eV": 0.95}]}, "ground_state": {"method": "r²SCAN", "program": "our DFT code", "energy_above_hull_meV_per_atom": 0, "magnetic_order": "none"}, "notes_on_the_results": {"notes": ["Charges from +3 to −1 were calculated, in a supercell of 84 atoms whose images lie 10.1 Å apart. There, at one mean-value k-point, away from Γ, VASP relaxed 14 defect structures with PBEsol, and then, with r²SCAN, the best at each charge that the defect held. A relaxation stops, often at its first step in the second functional, once it is predicted to gain under 4 meV more in the first or 8 meV in the second, and that gain is counted. One that runs out of steps may have up to 50 meV left. The size correction (after Kumagai and Oba) uses a static permittivity of 9.2 to 9.4 by axis. Of two sites it is on the one that is lowest at a charge of −1, by 0.28 eV in PBEsol. Its other charges were started only there, and on another site its levels may differ.", "As the Fermi level rises through the gap, the defect's charge seems to go from +3 to +2, then +1, then 0, then −1. (+3/+2) lies 0.44 eV above the valence-band top and 3.26 eV below the conduction-band bottom. (+2/+1) lies 0.52 eV above the valence-band top and 3.18 eV below the conduction-band bottom. (+1/0) lies 1.39 eV above the valence-band top and 2.31 eV below the conduction-band bottom. (0/−1) lies 2.75 eV above the valence-band top and 0.95 eV below the conduction-band bottom.", "Counting from the valence-band top, the study from r²SCAN's energies, in the same gap, has (+3/+2) at 0.39 eV; (+2/+1) at 0.63 eV; (+1/0) at 1.13 eV; (0/−1) at 2.98 eV.", "At a charge of −1, it has 4 Ge at 2.19 to 2.48 Å, where N had 3 Ge at 1.84 Å, and lies 0.6 Å off the site. At a charge of 0, with one unpaired electron and 72% of the atoms' spin on two Ge and two N, it has 3 Ge at 2.37 to 2.43 Å, where N had 3 Ge at 1.84 Å, and lies 1.4 Å off the site. At a charge of +1, it has 3 Ge at 2.24 to 2.33 Å, where N had 3 Ge at 1.84 Å, and lies 0.4 Å off the site, and one Ge atom has moved 0.8 Å away from the defect's site. At a charge of +2, with one unpaired electron and 40% of the atoms' spin on one Ge, it has 3 Ge at 2.27 to 2.52 Å and 1 N at 2.77 Å, where N had 3 Ge at 1.84 Å and 1 N at 2.92 Å, and lies 0.4 Å off the site, and one Ge atom has moved 1.0 Å away from the defect's site. At a charge of +3, it has 2 N at 2.06 to 2.18 Å and 2 Ge at 2.28 to 2.45 Å, where N had 3 Ge at 1.84 Å (of which 1 Ge is now 2.70 Å away), and lies 0.9 Å off the site, and one Ge atom has moved 1.0 Å away from the defect's site.", "The study in r²SCAN has these doubts, which the hybrid hasn't tested. A separate search, for the crystal's doping limits, found this defect lower, with a formation energy at the valence-band top of 0.85 eV at a charge of +5, 0.18 eV at +4, −0.45 eV at +3, 1.23 eV at +2, 1.54 eV at +1 and 6.26 eV at −1, though perhaps on another site. So a stable charge or a level may be missing or wrong here.", "The charge +2 is stable by only 0.04 eV, which is within this method's error, so it may not be stable at all. In the study in r²SCAN, the last hole at a charge of +3 is bound hardly more deeply, if at all, than one that traps itself in the perfect crystal, which gains 0.29 eV with its self-interaction avoided. So it may belong or pass to the host, and that charge may not be stable. HSE06 often makes so wide a gap too narrow, by a few tenths of an eV or, in the widest, by over 2 eV, so levels may lie further from one edge or both than is given, and one just inside the true gap may be missed."]}, "run_times": {"this_property": ["Our DFT code, r²SCAN single point (14 atoms, 72 k-points): 7 s on 4 vCPUs (AMD EPYC).", "Our DFT code, HSE06 single point (14 atoms, 72 k-points): 19 s on 16 vCPUs (AMD EPYC).", "Our DFT code, r²SCAN single point with band energies (14 atoms, 160 k-points, bands at 4 k-points): 11 s on 4 vCPUs (AMD EPYC).", "Our DFT code, r²SCAN DFPT Γ-point phonons, permittivity and Born charges with their ground state (14 atoms, 144 k-points, further k-points of its own for the field's response): 40 s on 16 vCPUs (AMD EPYC).", "pydefect, finite-size charge corrections, 25 runs: 2 to 3 s each on 4 vCPUs (AMD EPYC), summing to 61 s.", "Its runs, timed or not, include those on the perfect crystal, and the semilocal search for the defect's structures."]}}